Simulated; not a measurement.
{"formula": "CeFe(PO4)2", "space_group": "P-3", "property": "band gap", "method": {"name": "HSE06, without phonons or spin–orbit coupling", "program": "dft", "known_error": "In our tests on 44 magnetic insulators of 3d metals, HSE06 missed the measured gap, mostly an edge of absorption, by 0.7 eV on average, and was usually too wide."}, "notes": ["Whether the gap is direct is judged in the zone of the magnetic cell, which is twice as large as the crystal's primitive cell and folds its bands.", "Excitations within a partly filled d shell can absorb light far below this gap.", "The remaining notes are on the crystal's structure and ground state.", "An order of f orbitals can distort a crystal far more here than it really does.", "r²SCAN+U can choose the wrong magnetic order, or give one to a crystal that really has none."], "values": {"band_gap_eV": 2.78, "gap_type": "direct", "least_direct_gap_eV": 2.78, "sizes_of_the_largest_moments_within_atomic_spheres_μB": {"Fe": 4.12, "Ce": 0.97}}, "structure": {"cell": {"a": 4.97, "c": 6.841}, "sites": [["Ce", "1a", 0, 0, 0], ["Fe", "1b", 0, 0, 0.5], ["P", "2d", "1/3", "2/3", 0.2417], ["O", "2d", "1/3", "2/3", 0.0181], ["O", "6g", 0.0928, 0.3388, 0.3103]], "relaxed_in": "r²SCAN+U (U = 1 eV on Ce and 2.5 eV on Fe)", "starting_structure": "a calculated one from the Alexandria database"}, "ground_state": {"method": "r²SCAN+U", "program": "dft", "energy_above_hull_meV_per_atom": 42, "band_gap_eV": 1.15, "magnetic_order": "antiferromagnetic"}, "notes_on_the_results": {"notes": ["The remaining notes are on the crystal's structure and ground state.", "The crystal's relaxation began in space group P-3m1 with 12 atoms in the primitive cell, and didn't keep that symmetry."]}, "run_times": {"this_property": ["HSE06 single point with band energies, with its SCF unconverged (24 atoms, 30 k-points, bands at 7 k-points, spin-polarised): 66 s on 16 vCPUs (AMD EPYC).", "HSE06 single point with band energies (24 atoms, 30 k-points, bands at 7 k-points, spin-polarised): 9.8 min on 16 vCPUs (AMD EPYC).", "Together these used 2.9 vCPU-hours."]}}